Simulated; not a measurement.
{"series": "Defects on Ga's site in GaP, at a charge of −1, as scatterers of heat", "what_changes": "the guest", "about": "These values are gathered from the members' own records, and the series may have further members that aren't given here. A pair of members is compared in the methods that have both. The methods disagree on it if two put it in opposite orders, each by more than any stated margin, and it's otherwise too close to tell if one is within that margin. Signs are counted likewise. A percentage is null where the mean size is within the margin. Agreement between methods doesn't show that they're right.", "quantities": [{"quantity": "the thermal resistivity that 1e20 defects per cm³ add at 300 K, in m K/kW", "methods_and_checks": ["Each value is from VASP's force constants in that method, our T-matrix for one defect, and phono3py's Boltzmann equation, with our own sum over the three lowest branches. HSE06 and PBEsol take part of their force constants from r²SCAN, so the three aren't independent. Scattering by free carriers is left out, and for dopants that give them the measured added resistivity is typically four times r²SCAN's. For other impurities r²SCAN's is typically off by a factor of 1.6, either way. Both missed our pass mark of 1.5. Defects nearly always lower the conductivity, so the tally of signs says little here."], "members": [{"member": "C", "note": "In r²SCAN the guest has moved 0.8 Å off the site of the Ga that it replaces, so it isn't a plain substitution.", "r²SCAN": 14.7, "HSE06": 14.5, "PBEsol": 16.5}, {"member": "Mg", "r²SCAN": 7.11, "HSE06": 7.06, "PBEsol": 8.26}, {"member": "Cr", "note": "It's rough in every method, for a reason that its own record gives.", "r²SCAN": 33.1, "HSE06": 23.8, "PBEsol": 34.2}, {"member": "Co", "r²SCAN": 1.94, "HSE06": 2.19, "PBEsol": 2.53}, {"member": "Zn", "r²SCAN": 1.17, "HSE06": 1.65, "PBEsol": 1.21}, {"member": "Mo", "r²SCAN": 2.73, "HSE06": 2.69, "PBEsol": 4.23}, {"member": "W", "r²SCAN": 14.5, "HSE06": 13.9, "PBEsol": 15.5}], "agreement": {"all methods": {"on_each_member's_sign": {"agree": 7, "disagree": 0}, "on_each_pair's_order": {"agree": 21, "disagree": 0}}, "HSE06 against r²SCAN": {"on_each_member's_sign": {"agree": 7, "disagree": 0}, "on_each_pair's_order": {"agree": 21, "disagree": 0}, "mean_difference": -1.35, "mean_absolute_difference_as_percent_of_the_mean_size": 14.5, "mean_absolute_difference_in_changes_between_members_as_percent_of_their_mean_size": 23.4}, "PBEsol against r²SCAN": {"on_each_member's_sign": {"agree": 7, "disagree": 0}, "on_each_pair's_order": {"agree": 21, "disagree": 0}, "mean_difference": 1.03, "mean_absolute_difference_as_percent_of_the_mean_size": 9.5, "mean_absolute_difference_in_changes_between_members_as_percent_of_their_mean_size": 5.4}}}, {"quantity": "the fall in the conductivity, as a mean over directions, at 300 K with 1e20 defects per cm³, in per cent", "methods_and_checks": ["Each value is from VASP's force constants in that method, our T-matrix for one defect, and phono3py's Boltzmann equation, with our own sum over the three lowest branches. HSE06 and PBEsol take part of their force constants from r²SCAN, so the three aren't independent. Scattering by free carriers is left out, and for dopants that give them the measured added resistivity is typically four times r²SCAN's. For other impurities r²SCAN's is typically off by a factor of 1.6, either way. Both missed our pass mark of 1.5. Defects nearly always lower the conductivity, so the tally of signs says little here."], "members": [{"member": "C", "note": "In r²SCAN the guest has moved 0.8 Å off the site of the Ga that it replaces, so it isn't a plain substitution.", "r²SCAN": 60.1, "HSE06": 62.1, "PBEsol": 61.9}, {"member": "Mg", "r²SCAN": 42.2, "HSE06": 44.4, "PBEsol": 44.8}, {"member": "Cr", "note": "It's rough in every method, for a reason that its own record gives.", "r²SCAN": 77.2, "HSE06": 72.9, "PBEsol": 77.1}, {"member": "Co", "r²SCAN": 16.6, "HSE06": 19.8, "PBEsol": 19.9}, {"member": "Zn", "r²SCAN": 10.8, "HSE06": 15.7, "PBEsol": 10.7}, {"member": "Mo", "r²SCAN": 21.9, "HSE06": 23.3, "PBEsol": 29.4}, {"member": "W", "r²SCAN": 59.9, "HSE06": 61.1, "PBEsol": 60.3}], "agreement": {"margin": 1.0, "all methods": {"on_each_member's_sign": {"agree": 7, "disagree": 0}, "on_each_pair's_order": {"agree": 20, "disagree": 0, "too_close_to_tell": 1}}, "HSE06 against r²SCAN": {"on_each_member's_sign": {"agree": 7, "disagree": 0}, "on_each_pair's_order": {"agree": 20, "disagree": 0, "too_close_to_tell": 1}, "mean_difference": 1.51, "mean_absolute_difference_as_percent_of_the_mean_size": 6.7, "mean_absolute_difference_in_changes_between_members_as_percent_of_their_mean_size": 10.0}, "PBEsol against r²SCAN": {"on_each_member's_sign": {"agree": 7, "disagree": 0}, "on_each_pair's_order": {"agree": 20, "disagree": 0, "too_close_to_tell": 1}, "mean_difference": 2.2, "mean_absolute_difference_as_percent_of_the_mean_size": 5.5, "mean_absolute_difference_in_changes_between_members_as_percent_of_their_mean_size": 9.8}}}, {"quantity": "the guest's mean stiffness against being moved alone, as a change in per cent from that of the atom that it replaces", "methods_and_checks": ["Each value is from VASP's force constants in that method, our T-matrix for one defect, and phono3py's Boltzmann equation, with our own sum over the three lowest branches. HSE06 and PBEsol take part of their force constants from r²SCAN, so the three aren't independent. Scattering by free carriers is left out, and for dopants that give them the measured added resistivity is typically four times r²SCAN's. For other impurities r²SCAN's is typically off by a factor of 1.6, either way. Both missed our pass mark of 1.5."], "members": [{"member": "C", "note": "In r²SCAN the guest has moved 0.8 Å off the site of the Ga that it replaces, so it isn't a plain substitution.", "r²SCAN": 44.0, "HSE06": 49.0, "PBEsol": 47.0}, {"member": "Mg", "r²SCAN": -23.0, "HSE06": -25.0, "PBEsol": -24.0}, {"member": "Cr", "note": "It's rough in every method, for a reason that its own record gives.", "r²SCAN": -9.0, "HSE06": -13.0, "PBEsol": 0.0}, {"member": "Co", "r²SCAN": -2.0, "HSE06": -9.0, "PBEsol": 12.0}, {"member": "Zn", "r²SCAN": -29.0, "HSE06": -31.0, "PBEsol": -27.0}, {"member": "Mo", "r²SCAN": 84.0, "HSE06": 74.0, "PBEsol": 91.0}, {"member": "W", "r²SCAN": 110.0, "HSE06": 105.0, "PBEsol": 120.0}], "agreement": {"margin": 2.0, "all methods": {"on_each_member's_sign": {"agree": 5, "disagree": 1, "too_close_to_tell": 1}, "on_each_pair's_order": {"agree": 21, "disagree": 0}}, "HSE06 against r²SCAN": {"on_each_member's_sign": {"agree": 6, "disagree": 0, "too_close_to_tell": 1}, "on_each_pair's_order": {"agree": 21, "disagree": 0}, "mean_difference": -3.57, "mean_absolute_difference_as_percent_of_the_mean_size": 11.6, "mean_absolute_difference_in_changes_between_members_as_percent_of_their_mean_size": 8.5}, "PBEsol against r²SCAN": {"on_each_member's_sign": {"agree": 5, "disagree": 0, "too_close_to_tell": 2}, "on_each_pair's_order": {"agree": 21, "disagree": 0}, "mean_difference": 6.29, "mean_absolute_difference_as_percent_of_the_mean_size": 15.3, "mean_absolute_difference_in_changes_between_members_as_percent_of_their_mean_size": 9.8}}}]}